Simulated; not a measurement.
{"formula": "Li2B4O7", "space_group": "I4_1cd", "property": "relaxed structure and formation energy", "method": {"name": "r²SCAN", "program": "dft", "known_error": "On oxides and halides in our tests, it missed measured formation enthalpies by 0.07 eV per atom and volumes by 1% on average. Its competing phases and elements may have used any of our builds. Put on one zero, their energies agreed within 0.13 meV per atom in nine of ten, but about one magnetic run in fifty ended in another state."}, "notes": ["A learned potential took the relaxation's first steps, and DFT finished it. No distortion of lower symmetry was looked for, except any that an order of spins or orbitals brings, so the crystal may be unstable against one.", "The hull is built from a list of measured and predicted phases of these elements, in the same method. Most of those were relaxed by a learned potential and then loosely by DFT, which in a few left the potential's cell as it was.", "A label such as B1 counts that element's sites, in the structure's order.", "The formation energy is relative to bcc Li, α-rhombohedral B and O₂ molecules.", "The gap in r²SCAN is typically 20 to 30% too narrow, by our tests."], "caution": "Some of these results are doubtful; see the notes after them.", "structure": {"cell": {"a": 9.443, "c": 10.471}, "sites": [["Li", "16b", 0.1569, 0.1727, 0], ["B", "16b", 0.0521, 0.1128, 0.7409], ["B", "16b", 0.0853, 0.3317, 0.6093], ["O", "8a", 0, 0, 0.1613], ["O", "16b", 0.058, 0.3438, 0.089], ["O", "16b", 0.0689, 0.1778, 0.3134], ["O", "16b", 0.1362, 0.2193, 0.6753]], "relaxed_in": "r²SCAN", "before_relaxation": {"source": "a measured one from the Crystallography Open Database", "space_group": "I4_1cd", "cell": {"a": 9.479, "c": 10.29}, "sites": [["Li", "16b", 0.1497, 0.1651, 0], ["B", "16b", 0.0537, 0.1125, 0.7316], ["B", "16b", 0.0861, 0.3319, 0.5999], ["O", "8a", 0, 0, 0.1492], ["O", "16b", 0.0568, 0.3438, 0.0803], ["O", "16b", 0.0671, 0.1776, 0.3054], ["O", "16b", 0.1372, 0.2183, 0.6645]]}}, "values": {"formation_energy_eV_per_atom": -2.589, "energy_above_hull_meV_per_atom": 1, "cohesive_energy_eV_per_atom": 6.27, "band_gap_eV": 6.58, "gap_is_direct": false, "least_direct_gap_eV": 6.65, "density_g_per_cm3": 2.41, "volume_Å3_per_atom": 8.98, "magnetic_order": "none", "dimensions_of_bonding": 3, "is_polar": true, "nearest_neighbours_Å": {"B–O": 1.35, "Li–O": 1.96}, "neighbours": {"Li": "5 O (4 at 1.96 to 2.09 and 1 at 2.78 Å) [2 more O at 2.87 to 2.89 Å]", "B1": "4 O at 1.44 to 1.51 Å", "B2": "3 O (1 at 1.35 and 2 at 1.37 Å)", "O1": "2 B at 1.44 Å (109° apart) and 2 Li at 2.78 Å", "O2": "2 B at 1.37 and 1.51 Å (120° apart) and 2 Li at 2.00 and 2.09 Å", "O3 and O4": "2 B at 1.35 to 1.50 Å (116 to 126° apart) and 1 Li at 1.96 to 2.05 Å"}, "shortest_distances_of_other_pairs_Å": {"Li–B": 2.63, "Li–Li": 3.08}, "lowest_mixture_of_other_formulas": [{"formula": "Li3B7O12", "space_group": "P-1", "share_of_atoms": 0.846, "formation_energy_eV_per_atom": -2.594, "structure_is_from": "the Materials Project"}, {"formula": "LiBO2", "space_group": "I-42d", "share_of_atoms": 0.154, "formation_energy_eV_per_atom": -2.562, "structure_is_from": "the Materials Project"}], "energy_above_that_mixture_meV_per_atom": 1}, "measured": ["Measured at an unlisted temperature: a = 9.479 Å and c = 10.290 Å (Muradyan et al., Kristallografiya 34, 1400, 1989; COD 1511473). The relaxed volume is 1.0% larger. In the measured cell, the relaxed fractional coordinates put every atom within 0.13 Å of its measured place.", "The measured piezoelectric coefficient d₃₃ is 19.8 pC/N, along c, on a single crystal (quoted by Adamiv et al., Materials, 2010).", "Measured: density 2.45 g/cm³ (single crystal).", "Measured: density 2.437 g/cm³ (diomignite, natural mineral, X-ray).", "Measured: density 2.439 g/cm³ (tetragonal (4mm), single crystal).", "Measured: formation enthalpy -3374.4 kJ/mol (tetragonal, 298 K).", "Measured: formation enthalpy -3390 kJ/mol, or -2.703 eV/atom (298.15 K, National Bureau of Standards selected thermochemical value).", "Measured: formation enthalpy -804 kcal/mol (298 K).", "Measured: optical gap 7.3 eV (absorption edge).", "Measured: volume 8.89 Å³/atom (diffraction).", "Measured: volume 8.85 Å³/atom (diffraction)."], "notes_on_the_results": {"notes": ["Through its 5 O, Li shares an edge with 1 B, and corners with 3 Li (Li–O–Li 98 to 105°) and 8 B. Through its 4 O, B1 shares an edge with 1 Li, and corners with 4 Li and 4 B (B–O–B 109 to 126°). Through its 3 O, B2 shares corners with 4 Li and 3 B (B–O–B 116 to 126°).", "Learned potentials relaxed some other structures of this formula and put them higher, and DFT didn't calculate them, so one may still be lower.", "The relaxed crystal is itself among the listed phases, one from the Materials Project, and the Materials Project or the COD lists a sample in its space group.", "No moments survive from a start with parallel spins.", "The band gap is indirect, from the zone-boundary point k = (0, 0, 1) to Γ. The least direct gap lies at Γ. Here k is in the reciprocal axes of the conventional cell."]}, "run_times": {"relaxation_and_ground_state": ["The learned potential PET-MAD, first guess at the structure, which DFT may not use (52 atoms): 11 s on 4 vCPUs (Intel Xeon).", "r²SCAN single point, 2 runs (52 atoms): 22 s (5×5×5 k-mesh) and 39 s (3×3×3 k-mesh, spin-polarised) on 16 vCPUs (Intel Xeon).", "r²SCAN relaxation (52 atoms, 3×3×3 k-mesh, 6 steps): 36 s on 16 vCPUs (Intel Xeon).", "r²SCAN single point with band energies, 2 runs (52 atoms, 3×3×3 k-mesh): 14 s (bands at 12 k-points) and 41 s (bands at 37 k-points) on 16 vCPUs.", "Together these used 41 vCPU-minutes."]}}